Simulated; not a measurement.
{"formula": "FrGa3", "space_group": "I-4m2", "property": "refractive index and optical absorption", "method": {"name": "r²SCAN by independent particles, moved to HSE06's gap, without excitons, local fields, phonons or spin–orbit coupling", "program": "dft", "known_error": "In our tests on 54 crystals with direct gaps over 1.2 eV, it missed the refractive index measured below the gap by 3% on average, while Abbe numbers were about a quarter too high, and absorption near the edge was often only half the measured."}, "notes": ["Coordinates of k are in the reciprocal axes of the conventional cell.", "The remaining notes are on the crystal's structure and ground state.", "Nearly all the compounds of Fr from which the hull is built are copies of like elements' compounds, so a missing competing phase is likelier than usual."], "caution": "The crystal's structure or ground state is in some doubt; see the notes after the results.", "structure": {"cell": {"a": 6.473, "c": 15.465}, "sites": [["Fr", "2a", 0, 0, 0], ["Fr", "4f", 0, 0.5, 0.1278], ["Ga", "2b", 0, 0, 0.5], ["Ga", "8i", 0.2101, 0, 0.2263], ["Ga", "8i", 0.3086, 0, 0.388]], "relaxed_in": "r²SCAN", "starting_structure": "a guess, made by putting other elements into another crystal's structure, with its cell estimated from like compounds, by learned potentials and a fit to DFT's volumes"}, "values": {"refractive_index_at_long_wavelengths": 5.36, "electronic_permittivity": 28.7, "refractive_index_at_589_nm": 4.7, "refractive_index_at_589_nm_by_polarisation": {"across c": 4.2, "along c": 5.58}, "birefringence_at_long_wavelengths": 0.803, "birefringence_at_589_nm": 1.371, "abbe_number": null, "onset_of_direct_absorption_at_1_per_μm_eV": 0.62, "onset_above_band_gap_eV": 0.25, "onset_of_direct_absorption_at_10_per_μm_eV": 0.85, "direct_absorption_at_589_nm_per_μm": 58, "efficiency_of_an_ideal_solar_cell_0.5_μm_thick_by_direct_absorption_percent": 7.2}, "ground_state": {"method": "r²SCAN", "program": "dft", "energy_above_hull_meV_per_atom": 0, "magnetic_order": "none"}, "notes_on_the_results": {"notes": ["Every transition is moved up by 0.15 eV, which makes the least direct gap 0.60 eV, as in HSE06. The band gap in HSE06 is 0.37 eV, and without phonons nothing is absorbed between the two.", "The transition across r²SCAN's least direct gap, at a point near k = (0.38, 0.38, 1), is allowed: its Kane energy 2|p|²/m is 2.43 eV, as a mean over polarisations (3.6 across c and 0.00 along c). Another strong transition lies only 0.11 eV higher, and isn't counted.", "Some polarisation reaches 1 per μm at 0.61 eV, and at 0.74 eV all of them do, a spread of 0.13 eV. By axis, it is first reached at 0.61 eV across c and 0.74 eV along c.", "Up to 8 eV, the mean ε₂, smoothed by 0.1 eV, has peaks of 32 at 1.0 eV and 31 at 2.3 eV.", "Light of 589 nm lies above the direct gap, so the index there is the real part of a complex one, which we haven't tested and which can change fast with the wavelength. The mean index doesn't rise from 656 nm to 486, where it is 4.60 and 3.31, so it has no Abbe number.", "Sunlight (AM1.5G) offers 67.4 mA/cm² above the band gap of 0.37 eV, of which a film 500 nm thick on a mirror, with no reflection at its front, absorbs 61.7 by direct transitions. With only the radiative loss of a perfect absorber with that gap, a film's efficiency would be 7.2%.", "The onsets share the error of HSE06's gap. In our tests on 27 semiconductors to which it gave under 1 eV, HSE06 missed the measured gap by 0.2 eV on average.", "The remaining notes are on the crystal's structure and ground state.", "In r²SCAN, a gap as narrow as this crystal's is often half the real one, or less."]}, "run_times": {"this_property": ["HSE06 single point with band energies, 4 runs (12 atoms, 32 k-points): from 17 s (bands at 7 k-points) to 81 s (bands at 9 k-points) on 32 vCPUs, summing to 2.6 min.", "r²SCAN single point with independent-particle optics, 2 runs (12 atoms, 147 k-points): 77 s (1 k-point for the optics, 16 empty bands) and 20 min (59 empty bands, k·p interpolation between the k-points) on 4 vCPUs (Intel Xeon).", "Together these used 2.8 vCPU-hours."]}}